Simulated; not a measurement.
{"formula": "Ca4As2O", "space_group": "I4/mmm", "property": "Seebeck coefficient against doping and temperature", "of": {"carriers": "holes"}, "method": {"name": "Boltzmann equation at a constant relaxation time, on r²SCAN's bands with spin–orbit coupling", "program": "The DFT code and BoltzTraP2 26.3.1"}, "notes": ["BoltzTraP2 interpolated the bands from 82 k-points that symmetry leaves distinct, and misses further points near the edges by about 1 meV.", "Each mass is that of one parabolic band with as many holes and the same conductivity or Seebeck coefficient.", "The values without an axis are for grains of all orientations side by side.", "While one sign of carrier conducts, the coefficient depends on how the relaxation time changes with energy, and not on its length. The second set of values has scattering in proportion to the density of states, which in doped crystals missed measurements by more, nearly always falling short, and sometimes had the wrong sign.", "Doping only moves the Fermi level in the static crystal's bands, which is crude at 10²¹ per cm³. Phonon drag and polarons are left out, and whether the crystal can be so doped or so heated isn't calculated.", "The remaining notes are on the crystal's structure and ground state.", "The gap in r²SCAN is typically 20 to 30% too narrow, by our tests."], "caution": "Some of these results are doubtful; see the notes after them.", "structure": {"cell": {"a": 4.534, "c": 15.389}, "sites": [["Ca", "4c", 0, 0.5, 0], ["Ca", "4e", 0, 0, 0.1713], ["As", "4e", 0, 0, 0.363], ["O", "2a", 0, 0, 0]], "relaxed_in": "r²SCAN", "starting_structure": "a calculated one from the Materials Project"}, "values": {"net_doping_per_cm3": [1e+18, 1e+19, 1e+20, 1e+21], "seebeck_coefficient_microvolt_per_K": {"300 K": [485, 292, 123, 46], "600 K": [591, 394, 210, 86], "900 K": [660, 463, 272, 120]}, "seebeck_coefficient_with_scattering_by_density_of_states_microvolt_per_K": {"300 K": [407, 220, 74, 11], "600 K": [514, 318, 137, 25], "900 K": [575, 378, 188, 45]}, "seebeck_coefficient_by_axis_microvolt_per_K": {"a": {"300 K": [496, 301, 128, 50], "600 K": [601, 404, 218, 93], "900 K": [671, 474, 282, 129]}, "c": {"300 K": [466, 274, 114, 33], "600 K": [571, 375, 190, 65], "900 K": [633, 436, 245, 90]}}, "conductivity_over_relaxation_time_1e18_per_ohm_m_s": {"300 K": [0.039, 0.39, 3.6, 26], "600 K": [0.034, 0.34, 3.3, 25], "900 K": [0.03, 0.3, 2.9, 23]}, "conductivity_over_relaxation_time_by_axis_1e18_per_ohm_m_s": {"a": {"300 K": [0.037, 0.38, 3.7, 30], "600 K": [0.035, 0.35, 3.4, 29], "900 K": [0.032, 0.32, 3.1, 27]}, "c": {"300 K": [0.044, 0.42, 3.5, 19], "600 K": [0.033, 0.33, 3.0, 18], "900 K": [0.026, 0.26, 2.4, 16]}}, "undoped_seebeck_coefficient_microvolt_per_K": {"900 K": -358}, "undoped_seebeck_coefficient_with_scattering_by_density_of_states_microvolt_per_K": {"900 K": -756}, "undoped_seebeck_coefficient_by_axis_microvolt_per_K": {"a": {"900 K": -452}, "c": {"900 K": 144}}, "undoped_conductivity_over_relaxation_time_1e18_per_ohm_m_s": {"900 K": 0.00043}, "undoped_conductivity_over_relaxation_time_by_axis_1e18_per_ohm_m_s": {"a": {"900 K": 0.00054}, "c": {"900 K": 0.0002}}, "undoped_carriers_of_each_sign_per_cm3": {"900 K": 4300000000000000.0}, "fermi_level_below_the_valence_band_top_eV": {"300 K": [-0.07, -0.01, 0.08, 0.28], "600 K": [-0.22, -0.1, 0.04, 0.27], "900 K": [-0.39, -0.21, -0.02, 0.24]}, "conductivity_mass_in_electron_masses": {"300 K": [0.71, 0.72, 0.77, 1.1], "600 K": [0.82, 0.82, 0.86, 1.1], "900 K": [0.94, 0.94, 0.98, 1.2]}, "seebeck_mass_in_electron_masses": {"300 K": [0.94, 0.95, 1.0, 1.5], "600 K": [1.1, 1.1, 1.1, 1.5], "900 K": [1.2, 1.2, 1.3, 1.5]}, "highest_power_factor_over_relaxation_time_1e10_W_per_m_K2_s": {"300 K": 5.6, "600 K": 19, "900 K": 34}, "doping_at_that_power_factor_per_cm3": {"300 K": 8e+19, "600 K": 9e+20, "900 K": 9e+20}, "seebeck_coefficient_at_that_power_factor_microvolt_per_K": {"300 K": 135, "600 K": 89, "900 K": 126}, "with_a_coefficient_of_at_least_100_microvolt_per_K": {"highest_power_factor_over_relaxation_time_1e10_W_per_m_K2_s": {"600 K": 19}, "doping_at_that_power_factor_per_cm3": {"600 K": 7e+20}, "seebeck_coefficient_at_that_power_factor_microvolt_per_K": {"600 K": 101}}, "gap_of_these_bands_eV": 1.51}, "ground_state": {"method": "r²SCAN", "program": "dft", "energy_above_hull_meV_per_atom": 0, "magnetic_order": "none"}, "notes_on_the_results": {"notes": ["The bands have a gap of 1.51 eV, against a gap of 1.58 eV without spin–orbit coupling.", "Within 0.3 eV of their top, the valence bands have maxima at Γ (one valley), at Γ (one valley, 0.02 eV lower) and at Γ (one valley, 0.25 eV lower).", "The undoped values hang on the gap, and the coefficient above all on the assumption that electrons and holes have the same relaxation time. At 900 K they hold only for a perfect crystal, since a real one's defects can outnumber so few carriers. At 300 and 600 K the gap is too wide for the sums to give them.", "The highest power factor is sought among the dopings of 10¹⁷ to 10²¹ per cm³ that give the coefficient the carriers' own sign, and leave the Fermi level within 0.5 eV of the gap. At 600 K its coefficient is under 100 μV/K in size, so the carriers' own conduction of heat would leave a poor thermoelectric."], "on_the_method": {"known_error": "In our only tests with gaps over 1 eV in r²SCAN, on three oxides and TiCoSb, whose gaps reach 2.2 eV, it fell short of all 14 measured coefficients, typically by a third."}}, "run_times": {"this_property": ["r²SCAN+SOC single point with band energies, 3 runs (7 atoms, 75 k-points): from 8 s (bands at 29 k-points) to 9 s (bands at 47 k-points) on 16 vCPUs (AMD EPYC), summing to 26 s.", "BoltzTraP2, band interpolation and Boltzmann transport (7 atoms, 9 bands, 82 irreducible k-points): 4 s on 4 vCPUs (Intel Xeon).", "BoltzTraP2, band interpolation and search for valleys (7 atoms, 9 bands, 82 irreducible k-points): 2 s on 4 vCPUs (Intel Xeon).", "Together these used 7.3 vCPU-minutes."]}}